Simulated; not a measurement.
{"formula": "Fe2O(BO3)", "space_group": "Pmc2_1", "property": "Bader charges", "method": {"name": "r²SCAN+U (U = 2.5 eV on Fe), with Bader's analysis of the density", "program": "our DFT code", "known_error": "In our tests on over 100 crystals, our DFT code's and VASP's mean charges of an element differed by 0.01 e in the median, and by about 0.3 e at most, in perchlorates, where our DFT code's match a calculation with all the electrons."}, "notes": ["Sites are numbered by element in the order of the structure's list, and are given only where an element's atoms differ by 0.05 e or more.", "A Bader charge is not an oxidation state: in a salt it's usually smaller, and in an alloy it also counts how the atoms share the space.", "Our own script averages the atoms' charges, and gives any maximum of the density on a bond between two like atoms of a non-metal or metalloid to those atoms.", "The remaining notes are on the crystal's structure and ground state.", "In our tests on oxides, the gap in r²SCAN with a U missed measured ones by 0.5 eV on average, and was about as often too wide as too narrow.", "r²SCAN+U can choose the wrong magnetic order, or give one to a crystal that really has none."], "caution": "The crystal's structure or ground state is in some doubt; see the notes after the results.", "structure": {"cell": {"a": 6.269, "b": 9.442, "c": 9.327}, "sites": [["Fe", "2a", 0, 0.0504, 0.0015], ["Fe", "2a", 0, 0.3209, 0.4916], ["Fe", "2b", 0.5, 0.0539, 1], ["Fe", "2b", 0.5, 0.3153, 0.4863], ["Fe", "4c", 0.2495, 0.1831, 0.7241], ["Fe", "4c", 0.257, 0.4443, 0.2073], ["B", "2a", 0, 0.3731, 0.941], ["B", "2b", 0.5, 0.3686, 0.9396], ["B", "4c", 0.2402, 0.1274, 0.2693], ["O", "2a", 0, 0.1356, 0.5779], ["O", "2a", 0, 0.2429, 0.8731], ["O", "2a", 0, 0.3833, 0.0867], ["O", "2a", 0, 0.4978, 0.8596], ["O", "2b", 0.5, 0.1375, 0.5861], ["O", "2b", 0.5, 0.2398, 0.8732], ["O", "2b", 0.5, 0.3756, 0.0854], ["O", "2b", 0.5, 0.5045, 0.3612], ["O", "4c", 0.2342, 0.1204, 0.124], ["O", "4c", 0.2346, 0.0054, 0.3502], ["O", "4c", 0.252, 0.2599, 0.3369], ["O", "4c", 0.2532, 0.3752, 0.6058]], "relaxed_in": "r²SCAN+U (U = 2.5 eV on Fe)", "starting_structure": "a calculated one from the Materials Project"}, "values": {"mean_charges_e": {"Fe": 1.73, "B": 2.41, "O": -1.47}, "charges_of_unlike_sites_e": {"Fe1": 1.96, "Fe2": 1.89, "Fe3": 1.53, "Fe4": 1.91, "Fe5": 1.52, "Fe6": 1.77, "O1": -1.27, "O2": -1.55, "O3": -1.53, "O4": -1.53, "O5": -1.32, "O6": -1.55, "O7": -1.52, "O8": -1.53, "O9": -1.52, "O10": -1.54, "O11": -1.52, "O12": -1.3}, "mean_basin_volumes_Å3": {"Fe": 8.5, "B": 1.6, "O": 12.6}}, "ground_state": {"method": "r²SCAN+U", "program": "our DFT code", "energy_above_hull_meV_per_atom": 15, "magnetic_order": "antiferromagnetic", "kind_of_order_is_decided_in_this_method": false}, "notes_on_the_results": {"notes": ["The remaining notes are on the crystal's structure and ground state.", "Started from a learned potential's guess instead, DFT relaxes the crystal into another form, with space group Pc and 9.92 Å³ per atom, which is 12 meV per atom lower.", "The crystal lies 15 meV per atom above another structure of this formula, one from the Materials Project in space group P2_1/c, which starts out like this one and relaxes to a lower minimum."]}, "run_times": {"this_property": ["Our DFT code, r²SCAN+U single point with Bader charges (56 atoms, 72 k-points, spin-polarised): 7.0 min on 16 vCPUs (AMD EPYC)."]}}